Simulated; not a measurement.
{"formula": "Cs4UCl7", "space_group": "C2/m", "property": "magnetic ground state among collinear orders", "method": {"name": "r²SCAN+U (U = 1 eV on uranium)", "program": "dft", "known_error": "On oxides and halides of Ce and uranium we have tested it on only two measured magnets, which are too few to give its error."}, "notes": ["The moments are spins alone, and a site's is that within a sphere whose radius is about 0.4 of its atom's shortest bond.", "The values with spin–orbit coupling rest on a further run, with no atom moved and the spins started along c. All the others leave it out. A small change in an actinide's spin doesn't show that the coupling matters little.", "The moments on uranium are the spins alone, without the orbital moment, which opposes the spin and is usually as large or larger. The real moments on uranium, and their order, may be quite different, or they may vanish.", "In our tests on UO₂, CeO₂ and CeF₃, the gap in r²SCAN+U was about 1 to 3 eV too narrow (against the measured gaps in Chen and Kaltsoyannis, J. Phys. Chem. C 126, 11426, 2022; Lukens et al., Chemical Science, 2023; and Itoh et al., Journal of Luminescence, 2009).", "With spin–orbit coupling a gap in r²SCAN+U is usually too narrow, so it needn't be nearer the real one than the gap without."], "caution": "Some of these results are doubtful; see the notes after them.", "structure": {"cell": {"a": 17.446, "b": 5.659, "c": 11.872, "beta": 124.69}, "sites": [["Cs", "4i", 0.2659, 0, 0.6518], ["Cs", "4i", 0.4232, 0, 0.2373], ["U", "2a", 0, 0, 0], ["Cl", "2b", 0, 0.5, 0], ["Cl", "4i", 0.0773, 0, 0.2744], ["Cl", "4i", 0.17, 0, 0.0373], ["Cl", "4i", 0.3625, 0, 0.4607]], "relaxed_in": "r²SCAN+U (U = 1 eV on uranium)", "starting_structure": "a calculated one from the Alexandria database"}, "values": {"magnetic_order": "ferromagnetic", "kind_of_order_is_decided_in_this_method": false, "net_moment_μB_per_formula_unit": 3.0, "magnetisation_T": 0.073, "site_moments_μB": {"U": 2.69}, "with_spin_orbit": {"sizes_of_spin_moments_μB": {"U": 2.59}, "net_spin_moment_μB_per_formula_unit": 2.9}, "without_it_on_the_same_k_points": {"sizes_of_spin_moments_μB": {"U": 2.69}, "net_spin_moment_μB_per_formula_unit": 3.0}, "list_of_orders": [{"order": "parallel spins", "energy_meV_per_magnetic_atom": 0}, {"order": "spins opposed in none of the U–U pairs at 5.66 Å, all at 9.17 Å and all at 10.35 Å", "energy_meV_per_magnetic_atom": 0.0}, {"order": "spins opposed in none of the U–U pairs at 5.66 Å, none at 9.17 Å and all at 10.35 Å", "energy_meV_per_magnetic_atom": 0.0}, {"order": "spins opposed in none of the U–U pairs at 5.66 Å, all at 9.17 Å and none at 10.35 Å", "energy_meV_per_magnetic_atom": 0.0}, {"order": "spins opposed in all of the U–U pairs at 5.66 Å, half at 9.17 Å and half at 10.35 Å", "energy_meV_per_magnetic_atom": 0.5}]}, "ground_state": {"method": "r²SCAN+U", "program": "dft", "energy_above_hull_meV_per_atom": 52}, "notes_on_the_results": {"notes": ["By their coarse meshes of k-points, the list's energies can be several meV off.", "The lowest orders that were compared lie within 1 meV per magnetic atom of each other, so in this method the crystal would order only below about 10 K, if at all, unless other pairs of spins couple more strongly.", "The magnetic order is undecided, since the lowest states are too close to rank with confidence. One of them has opposed spins and no net moment, and the values are for another. The pairs that Cl bridges at over 140° are U–Cl–U at 5.66 Å (180°).", "This is the lowest state found from six collinear starts. The list's distances and energies, per U, are from rougher runs with fewer k-points, on the structure relaxed from parallel spins. With the full k-points, and relaxed only where that promised a gain, the best other state (spins opposed in none of the pairs at 5.66 Å, none at 9.17 Å and all at 10.35 Å) lies within 0.1 meV per U of it. In the rougher runs, an opposed order at +0.5 meV per U has a gap in r²SCAN+U that is 0.24 eV wider than parallel spins'. The list leaves out the state without moments, which lies at +2562.", "The electrons with a U may settle in several states, and this is the lowest that a search found in this cell."]}}